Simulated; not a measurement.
{"formula": "NpIClF", "space_group": "R3m", "property": "electric field gradients and quadrupole couplings", "method": {"name": "r²SCAN+rVV10", "program": "dft", "known_error": "In our tests on 74 crystals, none a known magnet or with a U, 83 quadrupole couplings lay typically 10% from the measured ones, but small ones can be far off, and in four salts with nearly degenerate d orbitals Fe's Mössbauer splittings were mostly 1.6 to 3 times too large."}, "notes": ["The gradients are for atoms at rest. Vzz is the tensor's principal value of largest size. A coupling is the size of eQVzz/h, for the isotope's tabulated quadrupole moment Q (Stone, IAEA, INDC(NDS)-0833, 2021).", "Spin–orbit coupling is left out, which can move the gradients at and beside Np and I. In our tests it moved some heavy elements' by next to nothing, and Bi's in Bi₂Se₃ by over half.", "The gradients are those of the magnetic state, whose order, uneven filling of the orbitals or slight distortion can give a site a gradient or an asymmetry that the structure's symmetry forbids. Where it makes a site's atoms differ, the largest is given. An NQR line leaves out the hyperfine field of that order, which would split it.", "The remaining notes are on the crystal's structure and ground state.", "A partly filled 5f shell has several states in r²SCAN, and a calculation can end in one that is up to 0.1 eV per atom above the lowest, with another gap and another ranking of the magnetic orders.", "The ground state's moments on neptunium are the spins alone, without the orbital moments that spin–orbit coupling brings. The real moments on neptunium, and their order, may be quite different, or they may vanish.", "r²SCAN puts the filled 5f levels of neptunium too high and the empty ones too low, so the real gap may be much wider than r²SCAN's, as it was by 1.5 to 2 eV in our tests of three dioxides.", "With spin–orbit coupling a gap in r²SCAN+rVV10 is usually too narrow, so it needn't be nearer the real one than the gap without.", "r²SCAN+rVV10 can choose the wrong magnetic order, or give one to a crystal that really has none."], "caution": "The crystal's structure or ground state is in some doubt; see the notes after the results.", "structure": {"cell": {"a": 4.17, "c": 21.192}, "sites": [["Np", "3a", 0, 0, 0], ["I", "3a", 0, 0, 0.4389], ["Cl", "3a", 0, 0, 0.254], ["F", "3a", 0, 0, 0.667]], "relaxed_in": "r²SCAN+rVV10", "starting_structure": "a calculated one from the Alexandria database"}, "values": {"sites": {"Np": {"Vzz_1e21_V_per_m2": null}, "I": {"Vzz_1e21_V_per_m2": 5.25, "asymmetry": 0.0, "isotope": "127I", "quadrupole_coupling_size_MHz": 87.3, "highest_NQR_line_MHz": 26.2}, "Cl": {"Vzz_1e21_V_per_m2": 0.23, "asymmetry": 0.0, "Vzz_axis": "along c", "isotope": "35Cl", "quadrupole_coupling_size_MHz": 0.451, "highest_NQR_line_MHz": 0.225}, "F": {"Vzz_1e21_V_per_m2": -5.56, "asymmetry": 0.0}}}, "ground_state": {"method": "r²SCAN+rVV10", "program": "dft", "energy_above_hull_meV_per_atom": 0, "magnetic_order": "ferromagnetic", "kind_of_order_is_decided_in_this_method": false}, "notes_on_the_results": {"notes": ["In 10²¹ V/m², Vzz comes out as +35.5 (asymmetry 0.00) at Np. That isn't given as a value, since the f shell may be partly filled, and this calculation can't be relied on for which of its orbitals are filled.", "By Löwdin's projections, Cl's p orbital along the axis of Vzz holds 1.80 electrons, and the two across it 1.80 each on average. These counts move charge from anions to cations, so they compare only between sites with like neighbours, and to about 0.03 electron. In our tests an imbalance of under 0.2 electron followed the gradient poorly.", "The remaining notes are on the crystal's structure and ground state.", "The magnetic order is undecided, since the lowest states are too close to rank with confidence."]}, "run_times": {"this_property": ["r²SCAN+rVV10 single point with electric field gradients (4 atoms, 392 k-points, spin-polarised): 2.0 min on 4 vCPUs (Intel Xeon).", "r²SCAN+rVV10 single point (4 atoms, 392 k-points, spin-polarised): 61 s on 4 vCPUs (Intel Xeon).", "Together these used 12 vCPU-minutes."]}}